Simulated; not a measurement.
{"formula": "FeNi2Pd6", "space_group": "Fmmm", "property": "magnetic moments under pressure", "method": {"name": "r²SCAN, from cells of slightly less and more volume with the shape and atoms relaxed, at 0 K", "program": "dft", "known_error": "In our tests of r²SCAN on three strongly magnetic metals, the net moment's fall with pressure was within 12% of the measured one in two of them, but three times too small in YFe₂, and in 29 crystals whose d ln m/d ln V was 1 or more, another meta-GGA found no magnetic order in half, and typically differed by a factor of two in the rest."}, "notes": ["The remaining notes are on the crystal's structure and ground state.", "r²SCAN can give a metal moments that are too large, or that the real one lacks, and can choose the wrong order."], "structure": {"cell": {"a": 3.878, "b": 10.999, "c": 11.622}, "sites": [["Fe", "4a", 0, 0, 0], ["Ni", "8i", 0, 0, 0.3337], ["Pd", "8h", 0, 0.343, 0], ["Pd", "16m", 0, 0.1566, 0.1669]], "relaxed_in": "r²SCAN", "starting_structure": "a calculated one from the Alexandria database"}, "values": {"log_moment_slope_with_log_volume": 0.13, "hydrostatic_bulk_modulus_GPa": 185}, "ground_state": {"method": "r²SCAN", "program": "dft", "energy_above_hull_meV_per_atom": 0, "magnetic_order": "ferromagnetic"}, "notes_on_the_results": {"notes": ["With 2% less and more volume (steps of 0.02 in ln V), and the shape and atoms relaxed, in the same magnetic order, the pressure changes by +3.90 and −3.50 GPa, which is a bulk modulus of 185 GPa. Each 1% of volume changes a by 0.35%, b by 0.30% and c by 0.35%.", "The integral of the spin density's size, which is 0.90 μB per atom, changes by −0.26% when squeezed and by +0.24% when stretched, so d ln m/d ln V is 0.13. The net moment changes by −0.010 and +0.008 μB per formula unit."]}, "run_times": {"this_property": ["r²SCAN relaxation in a fixed cell, 6 runs (9 atoms, 648 k-points, spin-polarised): from 15 s (1 step) to 48 s (3 steps) on 16 vCPUs, summing to 3.3 min."]}}